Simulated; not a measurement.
{"formula": "YAgS2", "space_group": "Imma", "property": "relaxed structure and formation energy", "method": {"name": "r²SCAN", "program": "dft", "known_error": "On compounds other than oxides and halides in our tests, it missed measured formation enthalpies by 0.06 eV per atom and volumes by 1.6% on average. Its competing phases and elements may have used any of our builds. Put on one zero, their energies agreed within 0.13 meV per atom in nine of ten, but about one magnetic run in fifty ended in another state."}, "notes": ["The hull is built from a list of measured and predicted phases of these elements, in the same method. Most of those were relaxed by a learned potential and then loosely by DFT, which in a few left the potential's cell as it was.", "In our tests the cohesive energies of 22 transition metals missed by 0.4 eV per atom on average, and a compound carries its elements' errors in proportion.", "A label such as S1 counts that element's sites, in the structure's order.", "The formation energy is relative to fcc Ag, hcp Y (ferromagnetic in r²SCAN, unlike the real metal; the moments lower that metal by about 40 meV per Y atom) and orthorhombic S₈.", "r²SCAN puts Cu's and Ag's filled d levels too high, so such a compound's gap is typically 0.6 to 1.1 eV too narrow, and can close."], "structure": {"cell": {"a": 5.418, "b": 5.436, "c": 11.997}, "sites": [["Ag", "4e", 0, 0.25, 0.1549], ["Y", "4e", 0, 0.25, 0.6254], ["S", "4e", 0, 0.25, 0.396], ["S", "4e", 0, 0.25, 0.853]], "relaxed_in": "r²SCAN", "before_relaxation": {"source": "a calculated one from the Alexandria database", "space_group": "Imma", "cell": {"a": 5.419, "b": 5.431, "c": 12.24}, "sites": [["Ag", "4e", 0, 0.25, 0.1692], ["Y", "4e", 0, 0.25, 0.6262], ["S", "4e", 0, 0.25, 0.3993], ["S", "4e", 0, 0.25, 0.8498]]}}, "values": {"formation_energy_eV_per_atom": -1.542, "energy_above_hull_meV_per_atom": 24, "cohesive_energy_eV_per_atom": 4.77, "band_gap_eV": 1.22, "gap_is_direct": false, "least_direct_gap_eV": 2.58, "density_g_per_cm3": 4.9, "volume_Å3_per_atom": 22.08, "magnetic_order": "none", "dimensions_of_bonding": 3, "is_polar": false, "nearest_neighbours_Å": {"Ag–S": 2.72, "Y–S": 2.72}, "neighbours": {"Ag": "5 S (2 at 2.72, 2 at 2.78 and 1 at 2.89 Å) [AgS₅ square pyramid]", "Y": "6 S (2 at 2.72, 3 at 2.73 and 1 at 2.75 Å) [YS₆ octahedron, angles 85 to 95°]", "S1": "3 Y (2 at 2.73 and 1 at 2.75 Å) and 3 Ag (2 at 2.78 and 1 at 2.89 Å)", "S2": "2 Ag at 2.72 Å and 3 Y (2 at 2.72 and 1 at 2.73 Å)"}, "shortest_distances_of_other_pairs_Å": {"Ag–Ag": 3.54, "Ag–Y": 3.79}, "lowest_mixture_of_other_formulas": [{"formula": "Y2S3", "space_group": "Ia-3", "share_of_atoms": 0.625, "formation_energy_eV_per_atom": -2.408, "structure_is_by_analogy": true}, {"formula": "Ag2S", "space_group": "Cmcm", "share_of_atoms": 0.375, "formation_energy_eV_per_atom": -0.125, "structure_is_from": "the Materials Project"}], "energy_above_that_mixture_meV_per_atom": 10}, "notes_on_the_results": {"notes": ["DFT reaches this structure both by itself and after a learned potential has taken the relaxation's first steps. No distortion of lower symmetry was looked for, except any that an order of spins or orbitals brings, so the crystal may be unstable against one.", "Through its 5 S, Ag shares edges with 2 Ag and 6 Y, and corners with 4 Ag (Ag–S–Ag 155 to 176°) and 3 Y. Through its 6 S, Y shares edges with 6 Ag and 4 Y, and corners with 3 Ag and 4 Y (Y–S–Y 169°).", "The crystal lies 24 meV per atom above another structure of this formula, one built by analogy with a form of YCuS₂, in space group Pnma. That structure has a formation energy of −1.566 eV per atom and 22.8 Å³ per atom, and is listed with 16 atoms in its primitive cell. On its own mesh of k-points, that structure's gap is 2.6 eV in r²SCAN.", "The Y₂S₃ in the mixture lies 9 meV per atom below a measured form, which is in space group P2_1/m (COD 4030479).", "No moments survive from a start with parallel spins.", "The band gap is indirect, from the zone-boundary point k = (0.5, 0.5, 0) to Γ. The least direct gap lies at Γ. Here k is in the reciprocal axes of the conventional cell."]}, "run_times": {"relaxation_and_ground_state": ["The learned potential PET-MAD, first guess at the structure, which DFT may not use (8 atoms): 13 s on 4 vCPUs (AMD EPYC).", "r²SCAN single point, 3 runs (8 atoms): from 9 s (200 k-points) to 11 s (72 k-points, spin-polarised) on 4 vCPUs (Intel Xeon), summing to 31 s.", "r²SCAN relaxation, 2 runs (8 atoms): 12 s (32 k-points, 6 steps) and 23 s (72 k-points, 9 steps) on 4 vCPUs (Intel Xeon).", "r²SCAN single point with band energies, 2 runs (8 atoms, 72 k-points): 6 s (bands at 9 k-points) and 18 s (bands at 60 k-points) on 4 vCPUs (Intel Xeon).", "Together these used 6.9 vCPU-minutes."]}}